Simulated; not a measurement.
{"formula": "ScPd15Zn4", "space_group": "P4/mmm", "property": "orbital make-up of the electronic states", "method": {"name": "r²SCAN, with Löwdin's projections of the states", "program": "our DFT code", "known_error": "In our tests on 61 crystals, our DFT code and VASP agreed within 0.05 eV on a centre and 1 point on a share nine times in ten, but another choice of orbitals often changes a share by 10 to 60% of itself, and typically moves a centre by 0.1 eV, or by 0.3 for an early metal's d and 0.7 for a metal's p."}, "notes": ["Our DFT code projects the states on free atoms' orbitals, made orthogonal by Löwdin's method, and our own script averages over energy, so counts and shares are approximate.", "A shell's centre is the mean energy of the middle 80% of its filled states, over all its element's atoms, and its marks are the means around their 10% and 90% points. Its count includes its share of the bonds, so a formally empty shell has one too.", "In our tests against measurement (in arXiv:1505.05245 and arXiv:2007.11150), r²SCAN put the d states of Zn and Cd 1.6 to 3.2 eV too high.", "Energies are from the Fermi level, and states are counted down to −12 eV, or −17 for Sc 3d and Zn 3d. A shell may have gaps between its marks, so its centre is a mean and needn't be a level. Weight in a distant band can pull a mark far out, and the centre too.", "Densities of states are of both spins, and are converged to about 5%, except beside narrow peaks and in dips. Those at the Fermi level are averaged over about 0.1 eV, so beside a steep edge they take in its tail.", "The rest of the states lies in shells that aren't named, such as most elements' outer s, or in no orbital, as between the atoms. Most metals' empty p shells aren't projected on, so their neighbours' counts and shares take in part of that weight.", "The d shell of Sc is wide enough to take in part of the neighbours' states, so its weight in the filled states and at the Fermi level can be too high."], "structure": {"cell": {"a": 3.902, "c": 19.405}, "sites": [["Sc", "1a", 0, 0, 0], ["Pd", "1c", 0.5, 0.5, 0], ["Pd", "2e", 0, 0.5, 0.5], ["Pd", "2h", 0.5, 0.5, 0.2034], ["Pd", "2h", 0.5, 0.5, 0.4019], ["Pd", "4i", 0, 0.5, 0.1047], ["Pd", "4i", 0, 0.5, 0.3031], ["Zn", "2g", 0, 0, 0.2056], ["Zn", "2g", 0, 0, 0.401]], "relaxed_in": "r²SCAN", "starting_structure": "a calculated one from the Alexandria database"}, "values": {"filled_shells": {"Sc 3d": {"electrons_per_atom": 1.7, "centre_eV": -2.62, "lower_mark_eV": -4.5, "upper_mark_eV": -0.6}, "Pd 4d": {"electrons_per_atom": 9.4, "centre_eV": -2.65, "lower_mark_eV": -4.5, "upper_mark_eV": -0.8}, "Zn 3d": {"electrons_per_atom": 10.0, "centre_eV": -7.01, "lower_mark_eV": -7.1, "upper_mark_eV": -6.4}}, "states_at_the_fermi_level_per_eV_per_atom": 0.96, "mean_states_per_eV_per_atom_in_ranges_from_the_fermi_level": {"−1.5 to 0 eV": 1.3, "−0.3 to 0 eV": 1.06, "0 to 0.3 eV": 0.72, "0 to 1.5 eV": 0.3}, "shares_at_the_fermi_level_percent": {"Pd 4d": 79, "Sc 3d": 2, "the rest": 18}, "states_at_the_fermi_level_per_eV_per_atom_of_its_element": {"Sc 3d": 0.43, "Pd 4d": 1.01, "Zn 3d": 0.017}}, "ground_state": {"method": "r²SCAN", "program": "our DFT code", "energy_above_hull_meV_per_atom": 49, "magnetic_order": "none"}, "notes_on_the_results": {"notes": ["Within 1.5 eV of the Fermi level the density of states, per eV and atom and averaged over about 0.1 eV, is highest (2.46) at the lower end of that range. Within 1.5 eV of the Fermi level it is lowest (0.14) at +1.35 eV."]}, "run_times": {"this_property": ["Our DFT code, r²SCAN single point with density of states (20 atoms, 243 k-points, 1,156-point k-mesh for the density of states): 1.8 min on 16 vCPUs (Intel Xeon)."]}}